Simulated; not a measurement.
{"formula": "Ca2RhPt2", "space_group": "Immm", "property": "optical response and colour of a metal", "method": {"name": "r²SCAN", "program": "dft", "known_error": "In our tests on 21 metals, its reflectance near 633 nm missed the measured one by 4 percentage points in the median, but by 19 to 28 in copper, TiN and AuAl₂, and in an earlier test by 38 in VN."}, "notes": ["The spectrum is that of independent particles, without local fields or spin–orbit coupling. The free electrons' damping isn't calculated, but taken as 0.1 eV. The transitions between bands are smeared by 0.1 eV, and their lifetimes, which would smooth peaks and dips, are left out.", "A reflectance is a flat surface's at normal incidence, and the colour is that of its mirror reflection in daylight. They and ε are means over polarisations. The film is free-standing and has that mean ε, and the sunlight is AM1.5G. The sphere is far smaller than the wavelength, and a value for a range is a mean over photon energy.", "The lowest plasmon is taken as the first energy at which ε₁ rises through zero with an ε₂ under 2, or under 5 if that zero is sharp. The strongest peak of energy loss can lie far higher. Over 8 eV ε₁ often grazes zero, so the plasmon can be many eV wide, and another zero could have counted. Its energy hasn't been tested against measurement."], "structure": {"cell": {"a": 4.504, "b": 5.294, "c": 8.667}, "sites": [["Ca", "4i", 0, 0, 0.3025], ["Rh", "2b", 0, 0.5, 0.5], ["Pt", "4g", 0, 0.2545, 0]], "relaxed_in": "r²SCAN", "starting_structure": "a calculated one from the Alexandria database"}, "values": {"unscreened_plasma_energy_of_free_electrons_eV": 3.94, "least_unscreened_plasma_energy_over_polarisations_eV": 1.62, "polarisation_of_plasmon_and_onset": "along b", "lowest_plasmon_eV": 8.47, "interband_onset_eV": null, "reflectance_percent": {"450 nm": 52, "550 nm": 50, "633 nm": 51, "650 nm": 52}, "permittivity_at_633_nm": {"ε1": -0.08, "ε2": 15}, "interband_ε2": {"0.5 eV": 45, "0.75 eV": 36, "1 eV": 27, "1.25 eV": 16, "1.5 eV": 15, "2 eV": 14, "3 eV": 11, "5 eV": 6.5}, "plasmonic_quality_−ε1/ε2_at_633_nm": 0.01, "colour_CIELAB": {"L*": 76, "a*": 1, "b*": -1, "C*": 2}, "sunlight_absorbed_by_an_opaque_piece_percent": 46, "daylight_through_a_10_nm_film_percent": 30, "width_of_hyperbolic_range_eV": 0.0, "absorption_of_a_small_sphere_in_water_um2_per_um3": {"400 to 700 nm": 15, "700 to 1350 nm": 5.1}, "mean_interband_ε2_from_800_to_2500_nm": 26}, "ground_state": {"method": "r²SCAN", "program": "dft", "energy_above_hull_meV_per_atom": 48, "magnetic_order": "none"}, "notes_on_the_results": {"notes": ["The free electrons' plasma energy is 3.94 eV (4.5 along a, 4.9 along b and 1.6 along c). The plasmon is given for light polarised along b, where the crystal conducts best. With the transitions between bands, the lowest plasmon lies at 8.47 eV, where that polarisation's ε₁ rises through zero and ε₂, with the free electrons' part, is 1.5. By axis, the lowest plasmons are: 7.37 eV (a zero at 1.39 eV is too damped) along a, none under 8 eV along b and none under 8 eV (a zero at 0.40 eV is too damped) along c.", "Up to 8 eV, the mean ε₂ of the transitions between bands has a local peak of 8.6 at 4.2 eV. For light polarised along b, the ε₂ of the transitions between bands is already over 1 at 0.3 eV, the lowest energy that is looked at, so no onset is given. A clear window, in which it stays under 1 just above the plasmon, is looked for only where the plasmon lies under 5 eV.", "At 633 nm, by axis, ε is −4.0 + 19i along a, −7.6 + 18i along b and 11 + 7.9i along c. Depending on the polarisation, it reflects 57% along a, 62% along b and 35% along c, a contrast of 26 points by the unrounded values.", "Between 0.5 and 5 eV, a small sphere of it in water absorbs with its most prominent peak at 3.80 eV, where its cross-section for each volume is 52 μm² per μm³ and ε is −2.9 + 4.3i for the polarisation that absorbs most. By 5 eV that cross-section has risen further, to 81. The sphere's plasmon needs ε₁ near −3.5 and a small ε₂.", "From 0.41 eV to 5.67 eV, ε₁ is negative for one polarisation and positive for another, and that is the widest of several such stretches. But to count as hyperbolic it has to be larger in size than ε₂ in both, and no such range is 0.05 eV wide. Within that stretch it comes nearest at 1.08 eV, where ε is −20 + 22i along a, −31 + 39i along b and 12 + 6.6i along c."]}, "run_times": {"this_property": ["r²SCAN single point with independent-particle optics (5 atoms, 600 k-points, 93 bands, k·p interpolation between the k-points): 1.9 min on 4 vCPUs (AMD EPYC)."]}}